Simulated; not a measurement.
{"formula": "ZnCl2", "space_group": "I-42d", "property": "Bader charges", "method": {"name": "r²SCAN+rVV10, with Bader's analysis of the density", "program": "our DFT code", "known_error": "In our tests on over 100 crystals, our DFT code's and VASP's mean charges of an element differed by 0.01 e in the median, and by about 0.3 e at most, in perchlorates, where our DFT code's match a calculation with all the electrons."}, "notes": ["A Bader charge is not an oxidation state: in a salt it's usually smaller, and in an alloy it also counts how the atoms share the space.", "Our own script averages the atoms' charges, and gives any maximum of the density on a bond between two like atoms of a non-metal or metalloid to those atoms.", "The remaining notes are on the crystal's structure and ground state.", "The gap of a halide in r²SCAN+rVV10 is typically 25 to 35% too narrow, by our tests."], "structure": {"cell": {"a": 5.287, "c": 10.303}, "sites": [["Zn", "4a", 0, 0, 0], ["Cl", "8d", 0.2503, 0.25, 0.125]], "relaxed_in": "r²SCAN+rVV10", "starting_structure": "a calculated one from the Materials Project"}, "values": {"mean_charges_e": {"Zn": 1.18, "Cl": -0.59}, "mean_basin_volumes_Å3": {"Zn": 12.4, "Cl": 29.8}}, "ground_state": {"method": "r²SCAN+rVV10", "program": "our DFT code", "energy_above_hull_meV_per_atom": 0, "magnetic_order": "none"}, "run_times": {"this_property": ["Our DFT code, r²SCAN+rVV10 single point with Bader charges (6 atoms, 245 k-points): 11 s on 4 vCPUs (AMD EPYC)."]}}